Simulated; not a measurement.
{"formula": "Hf2SbSe6", "space_group": "C2/m", "property": "one free layer's structure and bands, and the energy to peel it off the crystal", "method": {"name": "r²SCAN+rVV10", "program": "dft", "known_error": "In our tests its exfoliation energies lay within the wide scatter of measurements for three crystals and 35% under the one measurement for a fourth, and of gapless layers only graphene has been compared, whose work function it put 0.3 eV too low."}, "notes": ["The layer's values leave out spin–orbit coupling.", "The shortest contact between the crystal's layers is Se–Se.", "The layer was relaxed with about 14 Å of vacuum between its images, keeping its symmetry, and wasn't tested for distortions or unstable vibrations. Its cell is converged to about 0.3% by its stress, with any steps made between relaxations in fixed cells.", "The space group and the ground state are the bulk crystal's, as are the sizes of the errors in the later notes, though their warnings about the method hold for the layer too."], "caution": "Some of these results are doubtful; see the notes after them.", "structure": {"free_layer": {"layer_group_in_its_standard_setting": "c2/m11", "cell": {"a": 3.746, "b": 10.207, "gamma": 100.57}, "columns": ["element", "x", "y", "height_Å"], "atoms": [["Hf", 0.33, 0.66, -0.019], ["Hf", 0.67, 0.34, 0.019], ["Sb", 0.0, 0.0, 0.0], ["Se", 0.5614, 0.1228, -1.584], ["Se", 0.223, 0.4459, -1.581], ["Se", 0.8855, 0.771, -1.547], ["Se", 0.1145, 0.229, 1.547], ["Se", 0.777, 0.5541, 1.581], ["Se", 0.4386, 0.8772, 1.584]], "relaxed_in": "r²SCAN+rVV10"}, "bulk_crystal": {"cell": {"a": 17.075, "b": 3.746, "c": 7.623, "beta": 103.47}, "sites": [["Hf", "4i", 0.3295, 0, 0.6609], ["Sb", "2a", 0, 0, 0], ["Se", "4i", 0.1668, 0, 0.0894], ["Se", "4i", 0.1698, 0, 0.5902], ["Se", "4i", 0.4926, 0, 0.7327]], "relaxed_in": "r²SCAN+rVV10", "starting_structure": "a calculated one from the Alexandria database"}}, "values": {"exfoliation_energy_meV_per_Å2": 16.9, "exfoliation_energy_meV_per_atom": 71, "exfoliation_energy_from_a_better_stacking_meV_per_Å2": 18.5, "layer_band_gap_eV": 0.0, "layer_states_at_fermi_level_per_eV_per_atom": 0.19, "layer_work_function_eV": 5.76, "layer_magnetic_order": "none", "layer_thickness_between_outermost_nuclei_Å": 3.17, "layer_strain_when_freed_percent": 0.0, "layer_spacing_in_the_crystal_Å": 6.31, "shortest_contact_between_layers_Å": 3.61}, "ground_state": {"method": "r²SCAN+rVV10", "program": "dft", "energy_above_hull_meV_per_atom": 42, "magnetic_order": "none"}, "notes_on_the_results": {"notes": ["By an estimate from runs of rigid layers, the crystal would gain 1.6 meV/Å² by sliding its layers to another stacking."]}, "run_times": {"this_property": ["r²SCAN+rVV10 single point, 13 runs (9 atoms): from 8 s (90 k-points, cell with vacuum) to 62 s (990 k-points) on 16 vCPUs, summing to 7.6 min.", "r²SCAN+rVV10 relaxation in a fixed cell, 4 runs (9 atoms, 90 k-points, cell with vacuum): from 19 s to 26 s (both of those: 5 steps) on 16 vCPUs (AMD EPYC), summing to 87 s.", "r²SCAN+rVV10 single point with band energies (9 atoms, 90 k-points, bands at 96 k-points, cell with vacuum): 22 s on 16 vCPUs (AMD EPYC).", "Together these used 2.5 vCPU-hours."]}}